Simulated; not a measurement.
{"formula": "Cs2Cu3ZrF12", "space_group": "P2_1/m", "property": "band gap", "method": {"name": "HSE06, without phonons or spin–orbit coupling", "program": "dft", "known_error": "In our tests on 44 magnetic insulators of 3d metals, HSE06 missed the measured gap, mostly an edge of absorption, by 0.7 eV on average, and was usually too wide."}, "notes": ["The least direct gap is taken within one spin.", "Excitations within a partly filled d shell can absorb light far below this gap.", "Coordinates of k are in the reciprocal axes of the conventional cell.", "The remaining notes are on the crystal's structure and ground state.", "r²SCAN can choose the wrong magnetic order, or give one to a crystal that really has none."], "caution": "The crystal's structure or ground state is in some doubt; see the notes after the results.", "values": {"band_gap_eV": 4.14, "gap_type": "indirect, but nearly direct", "valence_top_at": "Γ", "conduction_bottom_at": "zone-boundary point k = (0.5, 0, −0.5)", "least_direct_gap_eV": 4.15, "least_direct_gap_at": "Γ", "sizes_of_the_largest_moments_within_atomic_spheres_μB": {"Cu": 0.83}}, "structure": {"cell": {"a": 7.797, "b": 7.09, "c": 10.307, "beta": 94.78}, "sites": [["Cs", "2e", 0.0143, 0.25, 0.6501], ["Cs", "2e", 0.5566, 0.25, 0.8754], ["Cu", "2a", 0, 0, 0], ["Cu", "2d", 0.5, 0, 0.5], ["Cu", "2e", 0.2184, 0.25, 0.272], ["Zr", "2e", 0.7029, 0.25, 0.2594], ["F", "2e", 0.0154, 0.25, 0.9381], ["F", "2e", 0.4621, 0.25, 0.1721], ["F", "2e", 0.5994, 0.25, 0.4633], ["F", "2e", 0.9394, 0.25, 0.355], ["F", "4f", 0.1407, 0.0518, 0.1577], ["F", "4f", 0.2318, 0.5718, 0.8833], ["F", "4f", 0.2973, 0.0568, 0.394], ["F", "4f", 0.3486, 0.0198, 0.6724]], "relaxed_in": "r²SCAN", "starting_structure": "a measured one from the Crystallography Open Database"}, "ground_state": {"method": "r²SCAN", "program": "dft", "energy_above_hull_meV_per_atom": 0, "band_gap_eV": 0.9, "magnetic_order": "ferrimagnetic", "kind_of_order_is_decided_in_this_method": false}, "notes_on_the_results": {"notes": ["Both edges belong to the minority spin.", "The remaining notes are on the crystal's structure and ground state.", "The magnetic order is undecided, since the lowest states are too close to rank with confidence."]}, "run_times": {"this_property": ["HSE06 single point with band energies (36 atoms, 18 k-points, bands at 8 k-points, spin-polarised): 1.9 min on 32 vCPUs (Intel Xeon)."]}}